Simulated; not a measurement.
{"formula": "Ti3Hg", "space_group": "Pm-3n", "property": "magnetic moments under pressure", "method": {"name": "r²SCAN, from cells of slightly less and more volume with the shape and atoms relaxed, at 0 K", "program": "dft", "known_error": "In our tests of r²SCAN on three strongly magnetic metals, the net moment's fall with pressure was within 12% of the measured one in two of them, but three times too small in YFe₂, and in 29 crystals whose d ln m/d ln V was 1 or more, another meta-GGA found no magnetic order in half, and typically differed by a factor of two in the rest."}, "notes": ["Those differ slightly, which adds to the error of any difference between the runs, and can by itself fail a check.", "The values leave out spin–orbit coupling."], "caution": "The crystal's structure or ground state is in some doubt; see the notes after the results.", "values": {"log_moment_slope_with_log_volume": 5.5, "hydrostatic_bulk_modulus_GPa": 122}, "structure": {"cell": {"a": 5.175}, "sites": [["Ti", "6c", 0.25, 0, 0.5], ["Hg", "2a", 0, 0, 0]], "relaxed_in": "r²SCAN", "starting_structure": "a measured one from the Crystallography Open Database"}, "ground_state": {"method": "r²SCAN", "program": "dft", "energy_above_hull_meV_per_atom": 0, "magnetic_order": "antiferromagnetic"}, "notes_on_the_results": {"notes": ["With 2% less and more volume (steps of 0.02 in ln V), and the shape and atoms relaxed, in the same magnetic order, the pressure changes by +2.54 and −2.33 GPa, which is a bulk modulus of 122 GPa.", "The integral of the spin density's size, which is 0.29 μB per atom, changes by −11.22% when squeezed and by +10.79% when stretched, so d ln m/d ln V is 5.50.", "The remaining notes are on the crystal's structure and ground state.", "DFT often gives a metal weak moments that the real one lacks, so this one's may not be real."]}, "run_times": {"this_property": ["r²SCAN relaxation in a fixed cell, 4 runs (16 atoms, 320 k-points, spin-polarised): from 30 s (1 step) to 89 s (3 steps) on 16 vCPUs (AMD EPYC), summing to 3.4 min.", "r²SCAN relaxation in a fixed cell (16 atoms, 320 k-points, spin-polarised, 2 steps): 52 s on 16 vCPUs (AMD EPYC).", "Together these used 67 vCPU-minutes."]}}